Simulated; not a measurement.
{"fragment": "I", "formula": "I", "covered_by": "I*, 9 in the cell, or 6.7 a nm²", "face": "Mo₃Si(110)", "about": "Part of a network of reactions for the thermal atomic layer deposition of Mo3Si on itself. The slab was cut from the crystal at rev-vdW-DF2's lattice (a = 4.891 Å), and is 6.7 Å thick, with its lowest 44% of atoms held and Si outermost. In rev-vdW-DF2 it had the lowest surface energy of 15 endings of 5 low-index faces that aren't polar, each in its smallest cell, at chemical potentials midway between those of the film's equilibria with its two neighbouring solids. In rev-vdW-DF2's tests of this slab with Cl, CO and an adatom, a finer k-mesh than the energies' moved an energy of adsorption by up to 0.008 eV (0.5%), a wider cell (where the site was the same) by 0.005 eV (0.3%), and more held layers by 0.05 eV (3.1%), where the percentages are of those energies' mean size.", "method": "Plane-wave PAW DFT in our DFT code. rev-vdW-DF2 made the structures and vibrations, from starts that learned potentials proposed, and r²SCAN+rVV10, optB88-vdW and RPBE are single points on those structures. optB88-vdW is close kin to rev-vdW-DF2, so their agreement shows little. RPBE has no dispersion, so it binds large fragments too weakly, to the slab and to each other. A star marks what is adsorbed. Energies are electronic, with no zero-point energy unless they say so. PET-MAD ran with D3 dispersion. The slab is Mo48Si24, with its lowest 32 atoms held, in a cell of 1.35 nm² by 22.5 Å, with a dipole correction. Its k-mesh is 2×2 shifted for structures and 3×3 shifted for energies, which are extrapolated from a Gaussian smearing of 0.2 eV. Each energy had a search for lower electronic states. rev-vdW-DF2's also tested for a magnet, and the other methods have spin only where it found one. In a bond or a structure the slab's atoms are marked (s) and the layer's (l), and z is from the slab's highest atom under the layer alone. Atoms count as bonded within 1.22 times the sum of their covalent radii plus 0.1 Å, and hollows of different stacking aren't told apart. Wavenumbers are with the slab held still, so by the reduced mass the stretch of a bond to one of its atoms is too low, by up to about half where that atom is much the lighter. The layer is held still too, so the stretch of a heavy atom's bond to one of its light atoms can be several times too low. The layer's copies are spectators, and whatever the equation names is added to them. Every structure has that same count, which stay whole on the slab but are arranged anew, and its energy is taken against the layer alone, as its own search arranged it, which needn't be the lowest way. What is added can squeeze the spectators into the rest of a small cell, which can cost more than on a wide face at this coverage. Only a metal atom that is added, bare or in a complex, may bond to spectators, and not if one of its ligands is their like. Any other bond to one counts as another species, and so as another step. Whether such a layer would form, or last at a process's temperature, isn't tested here.", "the_layer_alone_in_rev-vdW-DF2": {"copies_by_their_bonds": {"I to 1 Mo and 1 Si": 7, "I to 1 Mo": 1, "I to 1 Si": 1}}, "known_errors": ["Against 9 binding energies of H, O and small molecules on Ru, Rh and Ir, derived from measurements, the mean absolute error was 0.33 eV (29% of the mean size) in rev-vdW-DF2, 0.49 (43%) in r²SCAN+rVV10, 0.33 (29%) in optB88-vdW and 0.29 (25%) in RPBE. In rev-vdW-DF2, all of them were too strong. RPBE's error is mostly that of NH₃ and two alkanes, which it binds too weakly or not at all. In rev-vdW-DF2, 7 differences between them of over 0.2 eV (0.61 on average) were 25% off, and 100% had the right sign. So rev-vdW-DF2 missed our pass mark (0.2 eV and 25%, with differences under 50% off and 85% right in sign). Trends between faces are barely tested. No measured case had a halogen, a precursor or a large ligand, or was on Mo or a compound.", "That check is of clean faces. Among spectators only two values were checked, water's binding among O on Ru and CO's barrier to burning among O on Rh (with 0.44 of a layer, against the measured 0.5), and the mean absolute error was 0.18 eV (20% of the mean size) in rev-vdW-DF2, 0.33 (37%) in r²SCAN+rVV10, 0.18 (21%) in optB88-vdW and 0.27 (30%) in RPBE. These are too few for a pass.", "A lower arrangement may exist. A fragment that is no step's reactant has seldom had such a start.", "Of 161 random states and tops on covered faces, a search twice as long from another seed found one lower by over 0.1 eV for 29 (18%), by 1.12 eV at most, and only a higher one for 25. It found one for 1 of the 2 that had none.", "In 14 random cases with no spin in the narrower cells, VASP's r²SCAN+rVV10 gave the saddles' heights over their two ends within 0.008 eV of this program's on average (1.0% of their mean size), and 0.04 eV at worst."], "search": "The learned potential PET-MAD relaxed 64 starts, and then 32 changes to the lowest. Some were set aside, as it bonded to a spectator (9 starts); two spectators came within bonding distance (2 starts). Another learned potential relaxed the lowest again. DFT relaxed 6 of the proposed structures.", "reaction": "I(g) → I*", "its_energy_eV": {"covered": {"rev-vdW-DF2": -1.56, "r²SCAN+rVV10": -1.48, "optB88-vdW": -1.54, "RPBE": -0.69, "range": "0.87 eV, 66% of their mean size (0.08 eV without RPBE)", "signs": "agree"}, "clean": {"rev-vdW-DF2": -2.56, "r²SCAN+rVV10": -2.55, "optB88-vdW": -2.55, "RPBE": -2.02}}, "rise_from_the_clean_face_eV": {"rev-vdW-DF2": 1.0, "r²SCAN+rVV10": 1.07, "optB88-vdW": 1.01, "RPBE": 1.33, "range": "0.33 eV, 30% of their mean size (0.07 eV without RPBE)", "signs": "agree"}, "in_rev-vdW-DF2": {"bonded": "I to 1 Si", "bonded_on_the_clean_face": "I to 1 Mo and 1 Si", "bonds_to_the_slab_Å": {"I1–Si(s)": [2.72]}, "bader_charge_e": -0.34, "work_function_eV": {"the_layer_alone": 4.97, "with_it": 5.05}, "wavenumbers_cm-1": "65 75 86", "to_the_nearest_spectators_Å": ["I1–I(l) 3.43", "I1–I(l) 3.49", "I1–I(l) 3.60"], "structure_Å": "I1 0.00 0.00 2.71; Si(s) -0.11 -0.16 -0.01; I(l) 2.62 -2.02 1.81; I(l) -2.80 1.89 1.86; I(l) 1.41 3.21 1.87"}, "run_times": ["a search for a fragment's layers with the learned potential PET-MAD (84 atoms): 1,198 s on 16 vCPUs (AMD EPYC).", "anneals by molecular dynamics, and relaxations with a learned potential, and not DFT, 2 runs (81 to 82 atoms): 25 to 72 s each on one shared H100.", "relaxations with a learned potential, and not DFT, 3 runs (81 to 82 atoms): 2 s each on one shared H100.", "rev-vdW-DF2 relaxation of a slab in our DFT code, 14 runs (81 to 82 atoms): 49 to 131 s each on 16 vCPUs (AMD EPYC, Intel Xeon).", "rev-vdW-DF2 single point on a slab in our DFT code, with a search for lower electronic states, 5 runs (81 to 82 atoms): 25 to 509 s each on 16 vCPUs (AMD EPYC).", "a search for a fragment's poses with the learned potential PET-MAD (73 atoms): 72 s on 16 vCPUs (AMD EPYC).", "a search for a fragment's poses among spectators with the learned potential PET-MAD (82 atoms): 210 s on 16 vCPUs (AMD EPYC).", "r²SCAN+rVV10 single point on a slab in our DFT code, with a search for lower electronic states, 2 runs (81 to 82 atoms): 155 to 224 s each on 16 vCPUs (AMD EPYC).", "optB88-vdW single point on a slab in our DFT code, with a search for lower electronic states, 2 runs (81 to 82 atoms): 80 to 84 s each on 16 vCPUs (AMD EPYC, Intel Xeon).", "RPBE single point on a slab in our DFT code, with a search for lower electronic states, 2 runs (81 to 82 atoms): 43 to 57 s each on 16 vCPUs (AMD EPYC).", "rev-vdW-DF2 force constants of an adsorbate by finite differences in our DFT code (82 atoms): 94 s on 16 vCPUs (AMD EPYC)."]}